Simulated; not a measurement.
{"formula": "Mg4AgZn3", "space_group": "R-3m", "property": "Bader charges", "method": {"name": "r²SCAN, with Bader's analysis of the density", "program": "our DFT code", "known_error": "In our tests on over 100 crystals, our DFT code's and VASP's mean charges of an element differed by 0.01 e in the median, and by about 0.3 e at most, in perchlorates, where our DFT code's match a calculation with all the electrons."}, "notes": ["Sites are numbered by element in the order of the structure's list, and are given only where an element's atoms differ by 0.05 e or more.", "A Bader charge is not an oxidation state: in a salt it's usually smaller, and in an alloy it also counts how the atoms share the space.", "Our own script averages the atoms' charges, and gives any maximum of the density on a bond between two like atoms of a non-metal or metalloid to those atoms.", "Electrons between the atoms, as in an electride, count as an atom's unless the density has a maximum there."], "values": {"mean_charges_e": {"Mg": 1.55, "Ag": -1.78, "Zn": -1.47}, "charges_of_unlike_sites_e": {"Zn1": -1.53, "Zn2": -1.44}, "mean_basin_volumes_Å3": {"Mg": 6.3, "Ag": 31.1, "Zn": 27.8}}, "structure": {"cell": {"a": 4.631, "c": 22.612}, "sites": [["Mg", "6c", 0, 0, 0.1254], ["Mg", "6c", 0, 0, 0.3754], ["Ag", "3a", 0, 0, 0], ["Zn", "3b", 0, 0, 0.5], ["Zn", "6c", 0, 0, 0.25]], "relaxed_in": "r²SCAN", "starting_structure": "a calculated one from the Alexandria database"}, "ground_state": {"method": "r²SCAN", "program": "our DFT code", "energy_above_hull_meV_per_atom": 52, "magnetic_order": "none"}, "run_times": {"this_property": ["Our DFT code, r²SCAN single point with Bader charges (8 atoms, 784 k-points): 17 s on 4 vCPUs (AMD EPYC)."]}}